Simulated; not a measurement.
{"formula": "CrO2F2", "space_group": "P2_1/c", "property": "Seebeck coefficient against doping and temperature", "of": {"carriers": "electrons"}, "method": {"name": "Boltzmann equation at a constant relaxation time, on r²SCAN's bands with spin–orbit coupling and without rVV10", "program": "The DFT code and BoltzTraP2 26.3.1", "known_error": "In our only tests with gaps over 1 eV in r²SCAN, on three oxides and TiCoSb, whose gaps reach 2.2 eV, it fell short of all 14 measured coefficients, typically by a third. Our checks add no k-points between the lines that a note describes, so a value can occasionally be off by several times what they show, above all where many bands cross near an edge, as in a supercell."}, "notes": ["Each mass is that of one parabolic band with as many electrons and the same conductivity or Seebeck coefficient.", "The values without an axis are for grains of all orientations side by side. In so low a symmetry the axes are the conductivity's principal ones, which are found anew at each doping and temperature.", "While one sign of carrier conducts, the coefficient depends on how the relaxation time changes with energy, and not on its length. The second set of values has scattering in proportion to the density of states, which in doped crystals missed measurements by more, nearly always falling short, and sometimes had the wrong sign.", "Doping only moves the Fermi level in the static crystal's bands, which is crude at 10²¹ per cm³. Phonon drag and polarons are left out, and whether the crystal can be so doped or so heated isn't calculated.", "The remaining notes are on the crystal's structure and ground state.", "In a chromate or an alkali metal's vanadate, the gap in r²SCAN+rVV10 can be too wide, as four were by 15 to 23% in our tests."], "caution": "Some of these results are doubtful; see the notes after them.", "values": {"net_doping_per_cm3": [1e+18, 1e+19, 1e+20, 1e+21], "seebeck_coefficient_microvolt_per_K": {"300 K": [-784, -585, -387, -190], "600 K": [-841, -643, -444, -246], "900 K": [-878, -680, -481, -283]}, "seebeck_coefficient_with_scattering_by_density_of_states_microvolt_per_K": {"300 K": [-754, -556, -358, -162], "600 K": [-816, -618, -420, -221], "900 K": [-856, -658, -459, -261]}, "seebeck_coefficient_by_axis_microvolt_per_K": {"best conducting": {"300 K": [-783, -585, -388, -199], "600 K": [-846, -648, -449, -250], "900 K": [-877, -679, -480, -282]}, "second": {"300 K": [-787, -588, -389, -185], "600 K": [-835, -637, -438, -240], "900 K": [-874, -675, -477, -278]}, "third": {"300 K": [-779, -580, -382, -184], "600 K": [-843, -645, -446, -249], "900 K": [-887, -689, -491, -293]}}, "conductivity_over_relaxation_time_1e18_per_ohm_m_s": {"300 K": [0.0031, 0.031, 0.31, 2.8], "600 K": [0.0018, 0.018, 0.18, 1.7], "900 K": [0.0012, 0.012, 0.12, 1.1]}, "conductivity_over_relaxation_time_by_axis_1e18_per_ohm_m_s": {"best conducting": {"300 K": [0.0038, 0.038, 0.37, 3.5], "600 K": [0.0023, 0.023, 0.23, 2.1], "900 K": [0.0015, 0.015, 0.15, 1.5]}, "second": {"300 K": [0.0037, 0.037, 0.37, 3.4], "600 K": [0.0021, 0.021, 0.2, 1.9], "900 K": [0.0013, 0.013, 0.13, 1.3]}, "third": {"300 K": [0.0019, 0.019, 0.19, 1.7], "600 K": [0.0011, 0.011, 0.11, 1.0], "900 K": [0.00073, 0.0073, 0.073, 0.7]}}, "fermi_level_above_the_conduction_band_bottom_eV": {"300 K": [-0.19, -0.13, -0.07, 0.0], "600 K": [-0.43, -0.31, -0.19, -0.07], "900 K": [-0.69, -0.51, -0.33, -0.15]}, "conductivity_mass_in_electron_masses": {"300 K": [9.0, 9.0, 9.1, 9.9], "600 K": [16, 16, 16, 17], "900 K": [23, 23, 24, 25]}, "seebeck_mass_in_electron_masses": {"300 K": [9.5, 9.5, 9.4, 8.8], "600 K": [7.4, 7.4, 7.4, 7.1], "900 K": [6.5, 6.5, 6.5, 6.4]}, "highest_power_factor_over_relaxation_time_1e10_W_per_m_K2_s": {"300 K": 10, "600 K": 10, "900 K": 9.1}, "doping_at_that_power_factor_per_cm3": {"300 K": 1e+21, "600 K": 1e+21, "900 K": 1e+21}, "seebeck_coefficient_at_that_power_factor_microvolt_per_K": {"300 K": -190, "600 K": -246, "900 K": -283}, "gap_of_these_bands_eV": 2.87}, "structure": {"cell": {"a": 5.717, "b": 4.853, "c": 8.823, "beta": 93.06}, "sites": [["Cr", "4e", 0.1924, 0.0574, 0.3749], ["O", "4e", 0.305, 0.1755, 0.9409], ["O", "4e", 0.3969, 0.6126, 0.8134], ["F", "4e", 0.0457, 0.1759, 0.2056], ["F", "4e", 0.1527, 0.6398, 0.0474]], "relaxed_in": "r²SCAN+rVV10", "starting_structure": "a measured one from the Crystallography Open Database"}, "ground_state": {"method": "r²SCAN+rVV10", "program": "dft", "energy_above_hull_meV_per_atom": 115, "magnetic_order": "none"}, "notes_on_the_results": {"notes": ["The electrons are so heavy that they may hop rather than move in bands, which the calculation assumes.", "The bands have a gap of 2.87 eV, against a gap of 2.87 eV without spin–orbit coupling.", "Within 0.3 eV of their bottom, the conduction bands have minima at the zone-boundary point k = (0.5, 0, −0.5) (one valley), at the zone-boundary point k = (0.5, 0, −0.5) (one valley, 0.03 eV higher), at the zone-boundary point k = (0.5, 0.5, 0) (one valley, shared by 2 bands, 0.14 eV higher), at the zone-boundary point k = (0, 0.5, 0.5) (one valley, 0.21 eV higher) and further off at other points. Here k is in the reciprocal axes of the conventional cell. Valleys with a barrier of under 15 meV between them count as one. Where two bands cross, the interpolation can make the crossing look like a valley.", "The sums count the calculated bands' states within 1.2 eV of the band edges, with BoltzTraP2's limit on the Fermi function's argument (fd._FD_XMAX) set to 60. For the second set, our script finds the mean squared velocity at each energy in bins of 0.005 meV, on up to eight randomly shifted k-meshes.", "BoltzTraP2 interpolated the bands from 490 k-points that symmetry leaves distinct, and misses further points near the edges by about 1 meV. The crystal's lattice planes lie up to 8.8 Å apart, so each k-point near a band edge was put on a line of 16 across the zone, at right angles to those planes. As a check, the sums were repeated with lines of half as many, and with a Fourier series that is smoother from one line to the next, each time with other random shifts. That changes the given tables of Seebeck coefficients and conductivities by 2% or less, with a coefficient's size taken as at least 86 μV/K and at most 500.", "The highest power factor is sought among the dopings of 10¹⁷ to 10²¹ per cm³ that give the coefficient the carriers' own sign, and leave the Fermi level within 0.5 eV of the gap. At 300, 600 and 900 K it is still rising at one of those limits.", "The remaining notes are on the crystal's structure and ground state.", "Started from a learned potential's guess instead, DFT relaxes the crystal into another form, with space group P2_1/c and 13.88 Å³ per atom, which is 10 meV per atom lower, and which the energy above the hull doesn't count."]}, "run_times": {"this_property": ["r²SCAN single point (20 atoms, 36 k-points): 11 s on 4 vCPUs (AMD EPYC).", "r²SCAN single point (20 atoms, 168 k-points): 12 s on 16 vCPUs (AMD EPYC).", "r²SCAN single point with band energies, 2 runs (20 atoms, 36 k-points): 7 s (bands at 45 k-points) and 11 s (bands at 104 k-points) on 16 vCPUs (AMD EPYC).", "r²SCAN single point with band energies (20 atoms, 36 k-points, bands at 30 k-points): 13 s on 4 vCPUs (AMD EPYC).", "r²SCAN+SOC single point with band energies, 4 runs (20 atoms, 36 k-points): from 19 s (bands at 41 k-points) to 2.5 min (bands at 217 k-points) on 16 vCPUs, summing to 4.2 min.", "BoltzTraP2, band interpolation and Boltzmann transport, 3 runs (20 atoms, 21 bands): from 20 s (250 irreducible k-points) to 33 s (490 irreducible k-points) on 4 vCPUs (AMD EPYC), summing to 76 s.", "BoltzTraP2, band interpolation and search for valleys (20 atoms, 21 bands, 62 irreducible k-points): 2 s on 4 vCPUs (AMD EPYC).", "Together these used 81 vCPU-minutes."]}}